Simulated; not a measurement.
{"formula": "In3Ga2", "space_group": "P4/mbm", "property": "Bader charges", "method": {"name": "r²SCAN, with Bader's analysis of the density", "program": "our DFT code", "known_error": "In our tests on over 100 crystals, our DFT code's and VASP's mean charges of an element differed by 0.01 e in the median, and by about 0.3 e at most, in perchlorates, where our DFT code's match a calculation with all the electrons."}, "notes": ["Sites are numbered by element in the order of the structure's list, and are given only where an element's atoms differ by 0.05 e or more.", "A Bader charge is not an oxidation state: in a salt it's usually smaller, and in an alloy it also counts how the atoms share the space.", "Our own script averages the atoms' charges, and gives any maximum of the density on a bond between two like atoms of a non-metal or metalloid to those atoms.", "Electrons between the atoms, as in an electride, count as an atom's unless the density has a maximum there."], "caution": "The crystal's structure or ground state is in some doubt; see the notes after the results.", "structure": {"cell": {"a": 7.435, "c": 4.227}, "sites": [["In", "2a", 0, 0, 0], ["In", "4h", 0.1817, 0.6817, 0.5], ["Ga", "4g", 0.3772, 0.8772, 0]], "relaxed_in": "r²SCAN", "starting_structure": "a calculated one from the Alexandria database"}, "values": {"mean_charges_e": {"In": 0.16, "Ga": -0.24}, "charges_of_unlike_sites_e": {"In1": 0.09, "In2": 0.19}, "mean_basin_volumes_Å3": {"In": 25.1, "Ga": 20.7}}, "ground_state": {"method": "r²SCAN", "program": "our DFT code", "energy_above_hull_meV_per_atom": 78, "magnetic_order": "none"}, "notes_on_the_results": {"notes": ["The remaining notes are on the crystal's structure and ground state.", "Another structure of this formula, one from Alexandria in space group C2/c, lies 10 meV per atom below the crystal."]}, "run_times": {"this_property": ["Our DFT code, r²SCAN single point with Bader charges (10 atoms, 384 k-points): 19 s on 4 vCPUs (AMD EPYC)."]}}